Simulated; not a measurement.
{"formula": "La21Mn8C12Bi7", "space_group": "Fm-3m", "property": "magnetocrystalline anisotropy and orbital moments", "method": {"name": "r²SCAN with spin–orbit coupling, in the projected form, by second variation, summed by tetrahedra, without the spins' canting", "program": "dft", "known_error": "On 20 ferromagnetic metals in our tests, given their measured structures and orders, it had the measured easy direction for 16 and the anisotropy constant within a factor of two for 10, but another order can reverse its sign. r²SCAN has no unique form for spins that can tilt. On 60 random magnets with small cells, in the DFT code but with smearing, older PAW data and coarser k-meshes, the spin–orbit part in its multicollinear form, which we trust less, differed from the projected form's by a median of 21%, and had the other sign for 6."}, "notes": ["These values belong to the calculated collinear order, which may well not be the real one, and another order would have others.", "In the calculated order, spins are opposed in half of the Mn–Mn pairs at 2.66 Å. The real crystal's pattern can be another.", "With so heavy an element, second variation can be a third off a self-consistent result.", "The anisotropy is for 0 K, and includes the dipolar energy. We haven't tested the orbital moments against measurements.", "An element's sites are numbered as they come in the structure.", "The remaining notes are on the crystal's structure and ground state.", "r²SCAN can give a metal moments that are too large, or that the real one lacks, and can choose the wrong order."], "caution": "The crystal's structure or ground state is in some doubt; see the notes after the results.", "structure": {"cell": {"a": 16.755}, "sites": [["La", "4a", 0, 0, 0], ["La", "32f", 0.1383, 0.1383, 0.1383], ["La", "48i", 0.5, 0.1713, 0.1713], ["Mn", "32f", 0.306, 0.306, 0.306], ["C", "48g", 0.1046, 0.25, 0.25], ["Bi", "4b", 0.5, 0.5, 0.5], ["Bi", "24e", 0.2066, 0, 0]], "relaxed_in": "r²SCAN", "starting_structure": "a measured one from the Crystallography Open Database"}, "values": {"anisotropy_constant_MJ_per_m3": 0.17, "anisotropy_energy_meV_per_magnetic_atom": 0.15, "easy_axis": "[1 −1 −1]", "direction_is_clear_of_the_k_point_error": true, "orbital_moments_μB": {"spins along [1 −1 −1]": {"La2": -0.005, "La3": -0.003, "Mn": 0.003, "C": -0.004}, "spins along [110]": {"La2": -0.004, "La3": -0.005, "Mn": -0.004, "C": -0.003}}}, "ground_state": {"method": "r²SCAN", "program": "dft", "energy_above_hull_meV_per_atom": 0, "magnetic_order": "antiferromagnetic"}, "notes_on_the_results": {"notes": ["Spin–orbit coupling is added to the collinear state by second variation. In r²SCAN the spin moments within atomic spheres are La2 ±0.03; Mn ±2.58 and ±2.52; C ±0.17 and 0.00 μB.", "The easy axis is [1 −1 −1]. Spins at right angles to it, along [110], cost 0.152 meV per magnetic atom more, so K = 0.166 MJ/m³, to within about 0.016 from the k-points and how they are summed. The order has less symmetry than the crystal, and these directions are for one of its domains.", "In meV per magnetic atom, the energy along [110] less that along [1 −1 −1] is made of +0.165 from spin–orbit coupling in second variation with smearing, +0.029 from removing the smearing and −0.042 from the dipolar fields between the atoms (without a sample's shape). Half the change in each element's spin–orbit energy is La +0.001, Mn +0.133, C +0.001, Bi +0.030. That splits what two elements cause together equally between them, and would add up to the first part if second order were exact.", "Orbital moments are means over a site's atoms, projected on orthogonalised (Löwdin) atomic orbitals, in second variation, and positive where parallel to the atom's spin.", "The dipolar part is summed over the spin density of the run without spin–orbit coupling. It leaves out each atom's field on itself, taking an atom to be all the points that lie nearest to it. With touching spheres as the atoms, it would be −0.035 meV per magnetic atom, in place of −0.042.", "In its projected form, r²SCAN sees the spin density only along the direction that is being tested, so a tilt of the spins away from that direction has no exchange field. Symmetry lets the spins cant when they lie along some of these directions. The projected form leaves out the energy of that canting, which can exceed the whole anisotropy, and reverse its sign.", "The finest k-mesh has 400 points. The directions' energies are summed on it by tetrahedra, which have no smearing but converge more slowly with the k-mesh. The density, the spin and orbital moments and the elements' shares have a Gaussian smearing of 0.1 eV. The PAW data and the cutoff, of 528 eV, are the defaults of the DFT code.", "The remaining notes are on the crystal's structure and ground state.", "In its magnetic order, a distortion shifts atoms by up to 0.09 Å, which is averaged out in the structure that is given."]}, "run_times": {"this_property": ["r²SCAN single point (48 atoms, 50 k-points, spin-polarised): 1.9 min on 16 vCPUs (Intel Xeon).", "NumPy and SciPy, dipolar sum over the spin density: 38 s on 16 vCPUs (Intel Xeon).", "r²SCAN single point with force-theorem magnetic anisotropy, continued from the converged state, 2 runs (48 atoms, 50 k-points, spin-polarised): 4.5 min and 18 min (400-point k-mesh for the non-self-consistent bands) on 16 vCPUs (Intel Xeon).", "Together these used 6.5 vCPU-hours."]}}